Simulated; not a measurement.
{"formula": "Ta2NiAl", "space_group": "P4mm", "property": "electric field gradients and quadrupole couplings", "method": {"name": "r²SCAN", "program": "our DFT code", "known_error": "In our tests on 74 crystals, 83 quadrupole couplings of various elements lay typically 10% from the measured ones, and within 25% four times in five, though small ones can be far off."}, "notes": ["The gradients are for atoms at rest. Vzz is the tensor's principal value of largest size. A coupling is the size of eQVzz/h, for the isotope's tabulated quadrupole moment Q (Stone, IAEA, INDC(NDS)-0833, 2021). A site's number counts its element's sites in the structure's order.", "Spin–orbit coupling is left out, which can move the gradients at and beside Ta. In our tests it moved some heavy elements' by next to nothing, and Bi's in Bi₂Se₃ by over half.", "The gradient at Ni is less sure than the known error says. In our repeats of gradients over 0.3 × 10²¹ V/m² that passed our other checks, our DFT code's and VASP's sizes differed by over a quarter at 17 of 48 sites of Ni and 12 of 44 of Ir, against 4% of all others."], "caution": "Some of these results are doubtful; see the notes after them.", "values": {"sites": {"Ta1": {"Vzz_1e21_V_per_m2": 3.91, "asymmetry": 0.0, "isotope": "181Ta", "quadrupole_coupling_size_MHz": 300, "highest_NQR_line_MHz": 64.2}, "Ta2": {"Vzz_1e21_V_per_m2": -8.03, "asymmetry": 0.0, "isotope": "181Ta", "quadrupole_coupling_size_MHz": 616, "highest_NQR_line_MHz": 132}, "Ni": {"Vzz_1e21_V_per_m2": -0.92, "asymmetry": 0.0, "isotope": "61Ni", "quadrupole_coupling_size_MHz": 3.6, "highest_NQR_line_MHz": 1.8}, "Al": {"Vzz_1e21_V_per_m2": -0.81, "asymmetry": 0.0, "Vzz_axis": "along c", "isotope": "27Al", "quadrupole_coupling_size_MHz": 2.87, "highest_NQR_line_MHz": 0.861}}}, "structure": {"cell": {"a": 2.815, "c": 7.617}, "sites": [["Ta", "1a", 0, 0, 0], ["Ta", "1b", 0.5, 0.5, 0.3081], ["Ni", "1a", 0, 0, 0.5463], ["Al", "1b", 0.5, 0.5, 0.7331]], "relaxed_in": "r²SCAN", "starting_structure": "a calculated one from the Alexandria database"}, "ground_state": {"method": "r²SCAN", "program": "our DFT code", "energy_above_hull_meV_per_atom": 96, "magnetic_order": "none"}, "notes_on_the_results": {"notes": ["By Löwdin's projections, Al's p orbital along the axis of Vzz holds 0.92 electrons, and the two across it 0.80 each on average. These counts move charge from anions to cations, so they compare only between sites with like neighbours, and to about 0.03 electron. In our tests an imbalance of under 0.2 electron followed the gradient poorly.", "At Ta1, Ta2 and Ni, a coarser mesh of k-points may change the gradient by up to a quarter, or by 0.04 × 10²¹ V/m² where it is small."]}, "run_times": {"this_property": ["Our DFT code, r²SCAN single point with electric field gradients (4 atoms, 16,000 k-points): 20 s on 16 vCPUs (AMD EPYC).", "Our DFT code, r²SCAN single point with electric field gradients (4 atoms, 6,300 k-points): 66 s on 4 vCPUs (Intel Xeon).", "Our DFT code, r²SCAN single point (4 atoms, 3,468 k-points): 29 s on 4 vCPUs (Intel Xeon).", "Together these used 12 vCPU-minutes."]}}